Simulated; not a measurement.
{"formula": "Nb2AuSn", "space_group": "I4/mmm", "property": "surface energy and work function", "of": {"face": "(1 1 2)", "termination": "Nb2AuSn, with Nb2AuSn at 2.41 Å beneath it as cut"}, "method": {"name": "r²SCAN on a slab", "program": "dft", "known_error": "In our r²SCAN tests, work functions were 0.2 eV too low on average and up to 0.7 (37 faces of 16 crystals), and five elements' mean surface energies within 21% of measurement; compounds' are untested."}, "notes": ["The surface stress is rough: in our test on one face of a metal, it went from 0.8 to 1.9 N/m with the mesh and the thickness.", "The cut breaks 13.2 Nb–Au (3.01 Å), 13.2 Nb–Sn (3.01 Å), 6.6 Au–Sn (2.87 Å) and 6.6 Nb–Nb (2.87 Å) bonds per nm², for the two new faces together.", "The slab is bare and stoichiometric. A learned potential (PET-OMat) chose its cut and starting positions, from which r²SCAN relaxed it. A reconstruction may have been missed, and no other thickness was tried.", "The values leave out spin–orbit coupling."], "structure": {"cell": {"a": 4.06, "c": 8.867}, "sites": [["Nb", "4d", 0, 0.5, 0.25], ["Au", "2a", 0, 0, 0], ["Sn", "2b", 0, 0, 0.5]], "relaxed_in": "r²SCAN", "starting_structure": "a calculated one from the Alexandria database", "slab": {"atoms": 24, "thickness_A": 14.5, "surface_cell": {"a": 5.28, "b": 5.74, "gamma": 90.0}}}, "values": {"surface_energy_J_per_m2": 1.58, "work_function_eV": 4.32, "tensile_surface_stress_averaged_over_directions_N_per_m": 3.3, "outer_atoms_move_out_from_slab_middle_A": {"Nb": -0.13, "Sn": 0.36, "Au": -0.04}}, "ground_state": {"method": "r²SCAN", "program": "dft", "energy_above_hull_meV_per_atom": 0, "magnetic_order": "none"}, "run_times": {"this_property": ["The learned potential PET-OMat, first guess at the structure, which DFT may not use (4 atoms): 7 s on 4 vCPUs (Intel Xeon).", "The learned potential PET-OMat, screening and relaxations of candidate slabs, 3 runs (at most 112 atoms): from 24 s (1 face) to 1.8 min (13 faces) on 16 vCPUs (AMD EPYC), summing to 2.6 min.", "r²SCAN relaxation in a fixed cell, 5 runs (cell with vacuum): from 23 s (16 atoms, 81 k-points, 5 steps) to 2.5 min (32 atoms, 35 k-points, 7 steps) on 16 vCPUs (Intel Xeon), summing to 5.0 min.", "r²SCAN single point, 7 runs: from 27 s (8 atoms, 1,500 k-points) to 81 s (32 atoms, 100 k-points, cell with vacuum) on 16 vCPUs (Intel Xeon), summing to 6.0 min.", "r²SCAN single point, 3 runs (4 atoms): from 46 s (2,940 k-points) to 68 s (2,970 k-points) on 4 vCPUs (Intel Xeon), summing to 2.7 min.", "Together these used 3.8 vCPU-hours.", "These runs were for 5 cuts of its faces together."]}}